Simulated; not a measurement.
{"formula": "La3FeBr3", "space_group": "P2_1/m", "property": "orbital make-up of the electronic states", "method": {"name": "r²SCAN+rVV10, with Löwdin's projections of the states", "program": "our DFT code", "known_error": "In our tests on 61 crystals, our DFT code and VASP agreed within 0.05 eV on a centre and 1 point on a share nine times in ten, but another choice of orbitals often changes a share by 10 to 60% of itself, and typically moves a centre by 0.1 eV, or by 0.3 for an early metal's d and 0.7 for a metal's p."}, "notes": ["Our DFT code projects the states on free atoms' orbitals, made orthogonal by Löwdin's method, and our own script averages over energy, so counts and shares are approximate.", "A shell's centre is the mean energy of the middle 80% of its filled states, over all its element's atoms, and its marks are the means around their 10% and 90% points. Its count includes its share of the bonds, so a formally empty shell has one too.", "Energies are from the valence-band top, and states are counted down to −12 eV, or −17 for La 5d and Br 4p. A shell may have gaps between its marks, so its centre is a mean and needn't be a level. Weight in a distant band can pull a mark far out, and the centre too.", "The shares of the highest filled and the lowest empty state are means over any states that are degenerate with them. Those within 0.3 eV can differ, since a flatter band nearby can outweigh that state.", "The rest of the states lies in shells that aren't named, such as most elements' outer s, or in no orbital, as between the atoms. Most metals' empty p shells aren't projected on, so their neighbours' counts and shares take in part of that weight.", "The d shell of La is wide enough to take in part of the neighbours' states, so its weight in the filled states can be too high.", "The f shell of La is empty in the free atom, so its count is mixed in from other states, and its weight in the filled states depends much on the projection.", "r²SCAN puts the empty f levels of La too low, so their share of the lowest empty states can be too high.", "These states are calculated without spin–orbit coupling, which would split Br 4p.", "The remaining notes are on the crystal's structure and ground state.", "Without a U, the gap in r²SCAN+rVV10 of a compound with moments on an open d shell can be several times too narrow.", "r²SCAN+rVV10 can choose the wrong magnetic order, or give one to a crystal that really has none.", "r²SCAN puts the magnetic metals Cr, Fe and Co too low in energy beside many of their compounds, so this crystal's energy above the hull may be too high."], "caution": "The crystal's structure or ground state is in some doubt; see the notes after the results.", "structure": {"cell": {"a": 9.076, "b": 4.233, "c": 11.525, "beta": 94.38}, "sites": [["La", "2e", 0.098, 0.25, 0.3958], ["La", "2e", 0.1276, 0.25, 0.8411], ["La", "2e", 0.6569, 0.25, 0.3577], ["Fe", "2e", 0.1302, 0.25, 0.6527], ["Br", "2e", 0.1246, 0.25, 0.1225], ["Br", "2e", 0.6202, 0.25, 0.6279], ["Br", "2e", 0.6285, 0.25, 0.0991]], "relaxed_in": "r²SCAN+rVV10", "starting_structure": "a calculated one from the Alexandria database"}, "values": {"filled_shells": {"La 5d": {"electrons_per_atom": 2.0, "centre_eV": -2.22, "lower_mark_eV": -5.5, "upper_mark_eV": -0.4}, "La 4f": {"electrons_per_atom": 0.2, "centre_eV": -1.71, "lower_mark_eV": -4.5, "upper_mark_eV": -0.5}, "Fe 3d": {"electrons_per_atom": 7.0, "centre_eV": -1.54, "lower_mark_eV": -2.2, "upper_mark_eV": -0.8}, "Br 4p": {"electrons_per_atom": 5.3, "centre_eV": -5.0, "lower_mark_eV": -5.7, "upper_mark_eV": -4.2}}, "shares_within_0.3_eV_of_the_valence_band_top_percent": {"La 5d": 60, "Fe 3d": 18, "La 4f": 6, "Br 4p": 3, "the rest": 13}, "shares_within_0.3_eV_of_the_conduction_band_bottom_percent": {"La 5d": 71, "La 4f": 6, "Fe 3d": 5, "Br 4p": 2, "the rest": 15}, "shares_of_the_highest_filled_state_percent": {"La 5d": 63, "Fe 3d": 14, "La 4f": 7, "Br 4p": 4, "the rest": 12}, "shares_of_the_lowest_empty_state_percent": {"La 5d": 70, "Fe 3d": 8, "La 4f": 6, "Br 4p": 1, "the rest": 14}}, "ground_state": {"method": "r²SCAN+rVV10", "program": "our DFT code", "energy_above_hull_meV_per_atom": 63, "magnetic_order": "antiferromagnetic"}, "notes_on_the_results": {"notes": ["The remaining notes are on the crystal's structure and ground state.", "In its magnetic order, a distortion shifts atoms by up to 0.02 Å, which is averaged out in the structure that is given."]}, "run_times": {"this_property": ["Our DFT code, r²SCAN+rVV10 single point with density of states, 3 runs (28 atoms, 210-point k-mesh for the density of states, spin-polarised): from 14 min to 44 min (both of those: 48 k-points) on 16 vCPUs (Intel Xeon), summing to 80 min."]}}